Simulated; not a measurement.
{"formula": "Ba2NpMoO6", "space_group": "I4/m", "property": "magnetic ground state among collinear orders", "method": {"name": "r²SCAN+U (U = 1 eV on Np and 2.7 eV on Mo)", "program": "dft", "known_error": "Our tests don't give its error for the magnetic order of a compound of Np or Pu, and it can choose the wrong order, or give one to a crystal that really has none."}, "notes": ["The moments are spins alone, and a site's is that within a sphere whose radius is about 0.4 of its atom's shortest bond. That holds only a third to three quarters of a 4d or 5d ion's spin.", "A label such as O2 counts that element's sites, in the structure's order.", "The values with spin–orbit coupling rest on a further run, with no atom moved and the spins started along c. All the others leave it out. A small change in an actinide's spin doesn't show that the coupling matters little.", "The moments on neptunium are the spins alone, without the orbital moment, which opposes the spin and is usually as large or larger. The real moments on neptunium, and their order, may be quite different, or they may vanish.", "The gap in r²SCAN+U may be too narrow, but a U on Mo or W can also open a gap in a crystal that is really a metal."], "caution": "Some of these results are doubtful; see the notes after them.", "values": {"magnetic_order": "antiferromagnetic", "kind_of_order_is_decided_in_this_method": true, "net_moment_μB_per_formula_unit": 0.0, "site_moments_μB": {"Np": [1.89, -1.89], "Mo": [1.65, -1.65], "O2": [0.04, -0.04]}, "with_spin_orbit": {"sizes_of_spin_moments_μB": {"Np": 1.73, "Mo": 1.65}}, "without_it_on_the_same_k_points": {"sizes_of_spin_moments_μB": {"Np": 1.89, "Mo": 1.65}}, "list_of_orders": [{"order": "the ground state's order (spins opposed in none of the Mo–Np pairs at 4.21 Å and all at 4.31 Å)", "energy_meV_per_magnetic_atom": -13.0}, {"order": "spins opposed in half of the Mo–Np pairs at 4.21 Å and none at 4.31 Å", "energy_meV_per_magnetic_atom": -1.8}, {"order": "spins opposed in half of the Mo–Np pairs at 4.21 Å and all at 4.31 Å", "energy_meV_per_magnetic_atom": -0.1}, {"order": "parallel spins", "energy_meV_per_magnetic_atom": 0}, {"order": "Mo opposed to Np (spins opposed in all of the Mo–Np pairs at 4.21 Å and all at 4.31 Å)", "energy_meV_per_magnetic_atom": 15.0}]}, "structure": {"cell": {"a": 5.952, "c": 8.613}, "sites": [["Ba", "4d", 0, 0.5, 0.25], ["Np", "2a", 0, 0, 0], ["Mo", "2b", 0, 0, 0.5], ["O", "4e", 0, 0, 0.2538], ["O", "8h", 0.2186, 0.2823, 0]], "relaxed_in": "r²SCAN+U (U = 1 eV on Np and 2.7 eV on Mo)", "starting_structure": "a calculated one from the Alexandria database"}, "ground_state": {"method": "r²SCAN+U", "program": "dft", "energy_above_hull_meV_per_atom": 28}, "notes_on_the_results": {"notes": ["By their coarse meshes of k-points, the list's energies can be several meV off.", "The crystal's relaxation began in space group C2/m with 10 atoms in the primitive cell, and ended within 0.03 Å of the higher symmetry of space group I4/m.", "Spins are parallel out to 4.21 Å, and opposed in all of the Mo–Np pairs at 4.31 Å and in none of the Mo–Mo pairs at 5.94 Å. The spins form alternating (001) layers, 4.3 Å apart. The pairs that O bridges at over 140° are Mo–O–Np at 4.21 Å (165 to 166°), all parallel; and Mo–O–Np at 4.31 Å (180°), all opposed.", "This is the lowest state found from 13 collinear starts. The list's distances and energies, per Np or Mo atom, are from rougher runs with fewer k-points, on one structure close to the final one. With the two compared states relaxed and with the full k-points, this state lies 9.9 meV per Np or Mo atom below parallel spins. The list leaves out further states, from +10.6 up.", "The electrons with a U may settle in several states, and this is the lowest that a search found in this cell. The orbitals with a U have less symmetry than the starting structure, and the atoms were free to follow. An order of f orbitals can distort a crystal far more here than it really does. A run that starts from free atoms' orbitals, with high parallel spins, ends instead in another insulating state. That lies 4 meV per atom above the lowest state that a search of the orbitals finds, with both on a starting guess that a learned potential had relaxed and DFT hadn't."]}}